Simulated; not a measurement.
{"formula": "VTeS", "space_group": "R-3m", "property": "band gap", "method": {"name": "HSE06, without phonons or spin–orbit coupling", "program": "dft", "known_error": "In our tests HSE06 left no gap in two magnets that are measured to have one of about 1 eV or more."}, "notes": ["The calculation keeps the crystal's symmetry, so it could miss a gap that needs orbitals or charges to order, or atoms to pair.", "The remaining notes are on the crystal's structure and ground state.", "Without a U, r²SCAN+rVV10 can turn an insulating sulfide or selenide with moments into a metal, as r²SCAN did GaV₄S₈ in our tests, though most such metals had no gap in HSE06 either.", "r²SCAN+rVV10 can give a metal moments that are too large, or that the real one lacks, and can choose the wrong order."], "caution": "The crystal's structure or ground state is in some doubt; see the notes after the results.", "values": {"band_gap_eV": 0.0}, "structure": {"cell": {"a": 3.466, "c": 38.6}, "sites": [["V", "6c", 0, 0, 0.0692], ["Te", "6c", 0, 0, 0.2143], ["S", "6c", 0, 0, 0.3714]], "relaxed_in": "r²SCAN+rVV10", "starting_structure": "a calculated one from the Alexandria database"}, "ground_state": {"method": "r²SCAN+rVV10", "program": "dft", "energy_above_hull_meV_per_atom": 151, "band_gap_eV": 0.0, "band_gap_with_spin_orbit_eV": 0.0, "magnetic_order": "antiferromagnetic", "kind_of_order_is_decided_in_this_method": false}, "notes_on_the_results": {"notes": ["The remaining notes are on the crystal's structure and ground state.", "Another structure of this formula, one from Alexandria in space group C2/m, lies 45 meV per atom below the crystal.", "The magnetic order is undecided, since the lowest states are too close to rank with confidence.", "In its magnetic order, a distortion strains the crystal by up to 1.1% and shifts atoms by up to 0.05 Å, which is averaged out in the structure that is given."]}, "run_times": {"this_property": ["HSE06 single point with band energies, 2 runs (24 atoms, 45 k-points, bands at 8 k-points, spin-polarised): 1.9 to 3.3 min each on 32 vCPUs (Intel Xeon).", "PBEsol+U single point, 6 runs (24 atoms, 10 k-points, spin-polarised): 28 to 36 s each on 4 vCPUs (Intel Xeon), summing to 3.1 min.", "PBEsol+U search for the lowest filling of the orbitals (24 atoms, 10 k-points, spin-polarised, light settings): 13 min on 4 vCPUs (Intel Xeon).", "Together these used 3.9 vCPU-hours."]}}